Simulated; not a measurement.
{"formula": "InF3", "space_group": "R-3c", "property": "Seebeck coefficient against doping and temperature", "of": {"carriers": "electrons"}, "method": {"name": "Boltzmann equation at a constant relaxation time, on HSE06's bands with spin–orbit coupling, as our own script fitted them to its levels and r²SCAN's", "program": "The DFT code and BoltzTraP2 26.3.1"}, "notes": ["BoltzTraP2 interpolated the bands from 140 k-points that symmetry leaves distinct, and misses further points near the edges by about 2 meV.", "Each mass is that of one parabolic band with as many electrons and the same conductivity or Seebeck coefficient.", "The values without an axis are for grains of all orientations side by side.", "While one sign of carrier conducts, the coefficient depends on how the relaxation time changes with energy, and not on its length. The second set of values has scattering in proportion to the density of states, which in doped crystals missed measurements by more, nearly always falling short, and sometimes had the wrong sign.", "The highest power factor is sought among the dopings of 10¹⁷ to 10²¹ per cm³ that give the coefficient the carriers' own sign, and leave the Fermi level within 0.5 eV of the gap.", "Doping only moves the Fermi level in the static crystal's bands, which is crude at 10²¹ per cm³. Phonon drag and polarons are left out, and whether the crystal can be so doped or so heated isn't calculated.", "The remaining notes are on the crystal's structure and ground state.", "The gap of a halide in r²SCAN is typically 25 to 35% too narrow, by our tests."], "caution": "Some of these results are doubtful; see the notes after them.", "structure": {"cell": {"a": 5.294, "c": 14.604}, "sites": [["In", "6b", 0, 0, 0], ["F", "18e", 0.3667, 0, 0.25]], "relaxed_in": "r²SCAN", "starting_structure": "a measured one from the Crystallography Open Database"}, "values": {"net_doping_per_cm3": [1e+18, 1e+19, 1e+20, 1e+21], "seebeck_coefficient_microvolt_per_K": {"300 K": [-403, -212, -68, null], "600 K": [-493, -298, -124, null], "900 K": [-547, -350, -166, null]}, "seebeck_coefficient_with_scattering_by_density_of_states_microvolt_per_K": {"300 K": [-354, -170, -46, null], "600 K": [-446, -252, -90, null], "900 K": [-499, -303, -126, null]}, "seebeck_coefficient_by_axis_microvolt_per_K": {"a": {"300 K": [-403, -212, -68, null], "600 K": [-493, -298, -124, null], "900 K": [-547, -350, -166, null]}, "c": {"300 K": [-403, -212, -68, null], "600 K": [-494, -298, -124, null], "900 K": [-547, -350, -166, null]}}, "conductivity_over_relaxation_time_1e18_per_ohm_m_s": {"300 K": [0.056, 0.56, 5.5, null], "600 K": [0.055, 0.55, 5.4, null], "900 K": [0.054, 0.54, 5.3, null]}, "conductivity_over_relaxation_time_by_axis_1e18_per_ohm_m_s": {"a": {"300 K": [0.054, 0.54, 5.2, null], "600 K": [0.053, 0.53, 5.2, null], "900 K": [0.052, 0.52, 5.1, null]}, "c": {"300 K": [0.061, 0.61, 5.9, null], "600 K": [0.06, 0.6, 5.9, null], "900 K": [0.059, 0.59, 5.8, null]}}, "fermi_level_above_the_conduction_band_bottom_eV": {"300 K": [-0.06, 0.01, 0.15, null], "600 K": [-0.17, -0.04, 0.14, null], "900 K": [-0.3, -0.11, 0.11, null]}, "conductivity_mass_in_electron_masses": {"300 K": [0.5, 0.5, 0.52, null], "600 K": [0.51, 0.51, 0.52, null], "900 K": [0.52, 0.52, 0.53, null]}, "seebeck_mass_in_electron_masses": {"300 K": [0.49, 0.5, 0.5, null], "600 K": [0.5, 0.5, 0.51, null], "900 K": [0.5, 0.5, 0.51, null]}, "highest_power_factor_over_relaxation_time_1e10_W_per_m_K2_s": {"300 K": 3.0, "600 K": 8.3, "900 K": 15}, "doping_at_that_power_factor_per_cm3": {"300 K": 3e+19, "600 K": 9e+19, "900 K": 2e+20}, "seebeck_coefficient_at_that_power_factor_microvolt_per_K": {"300 K": -130, "600 K": -131, "900 K": -132}, "gap_of_these_bands_eV": 6.45}, "ground_state": {"method": "r²SCAN", "program": "dft", "energy_above_hull_meV_per_atom": 0, "magnetic_order": "none"}, "notes_on_the_results": {"notes": ["The bands are r²SCAN's, corrected by a fit to HSE06's own levels at 72 k-points. Near the edges the fit misses a point that is left out of it by about 16 meV, on average.", "The bands have a gap of 6.45 eV, against a gap of 5.15 eV in r²SCAN with spin–orbit coupling.", "Within 0.3 eV of their bottom, the conduction bands have minima at Γ (one valley). Near the valence band's top the fit misses one of HSE06's own levels by 53 meV.", "A null Seebeck coefficient at one doping is where the Fermi level would lie over 0.5 eV beyond the gap, which wasn't calculated."], "on_the_method": {"known_error": "In our only tests with gaps over 1 eV in r²SCAN, on three oxides and TiCoSb, whose gaps reach 2.2 eV, it fell short of all 14 measured coefficients, typically by a third."}}, "run_times": {"this_property": ["r²SCAN+SOC single point with band energies, 3 runs (8 atoms, 108 k-points): from 8 s (bands at 48 k-points) to 10 s (bands at 44 k-points) on 16 vCPUs (AMD EPYC), summing to 27 s.", "r²SCAN+SOC single point with band energies, 3 runs (8 atoms, 108 k-points): from 11 s to 13 s (both of those: bands at 10 k-points) on 4 vCPUs, summing to 36 s.", "Gaussian-process model of a hybrid's correction to the bands, 4 runs: 1 to 3 s each on 4 vCPUs (AMD EPYC), summing to 8 s.", "HSE06+SOC single point with band energies, 3 runs (8 atoms, 50 k-points, light settings): from 52 s (bands at 19 k-points) to 64 s (bands at 24 k-points) on 16 vCPUs (AMD EPYC), summing to 2.9 min.", "BoltzTraP2, band interpolation and Boltzmann transport (8 atoms, 13 bands, 140 irreducible k-points): 9 s on 4 vCPUs (AMD EPYC).", "BoltzTraP2, band interpolation and search for valleys (8 atoms, 13 bands, 140 irreducible k-points): 4 s on 4 vCPUs (AMD EPYC).", "Together these used 57 vCPU-minutes."]}}